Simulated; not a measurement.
{"formula": "Rb3Ce3CrSe8", "space_group": "R-3m", "property": "magnetic ground state among collinear orders", "method": {"name": "r²SCAN+rVV10", "program": "dft", "known_error": "On compounds of Ce, Yb and the actinides in our tests, it told rightly whether a magnet has a net moment or is an antiferromagnet in 29 of 41, and gave moments to 30 of 43 that have no magnetic order. Its competing phases and elements may have used any of our builds. Put on one zero, their energies agreed within 0.13 meV per atom in nine of ten, but about one magnetic run in fifty ended in another state."}, "notes": ["The moments are spins alone, and a site's is that within a sphere whose radius is about 0.4 of its atom's shortest bond.", "A label such as Se2 counts that element's sites, in the structure's order.", "The polarisation is averaged over about 0.1 eV.", "r²SCAN leaves the 4f electron of trivalent Ce at the Fermi level, which can make an insulator a metal. A partly filled 4f shell has several states in r²SCAN, and a calculation can end in one that is up to 0.1 eV per atom above the lowest.", "Without a U, r²SCAN+rVV10 can turn an insulating sulfide or selenide with moments into a metal, as r²SCAN did GaV₄S₈ in our tests, though most such metals had no gap in HSE06 either.", "r²SCAN+rVV10 can give a metal moments that are too large, or that the real one lacks, and can choose the wrong order.", "The moment on Ce is the spin alone, without the orbital moment, which opposes the spin and is usually larger."], "caution": "Some of these results are doubtful; see the notes after them.", "structure": {"cell": {"a": 8.366, "c": 24.113}, "sites": [["Rb", "9d", 0.5, 0, 0.5], ["Ce", "9e", 0.5, 0, 0], ["Cr", "3a", 0, 0, 0], ["Se", "6c", 0, 0, 0.2654], ["Se", "18h", 0.1519, 0.8481, 0.0614]], "relaxed_in": "r²SCAN+rVV10", "starting_structure": "a calculated one from the Alexandria database"}, "values": {"magnetic_order": "ferromagnetic", "kind_of_order_is_decided_in_this_method": false, "net_moment_μB_per_formula_unit": 5.0, "magnetisation_T": 0.12, "site_moments_μB": {"Ce": 0.74, "Cr": 3.03, "Se2": -0.06}, "spin_polarisation_at_fermi_level_percent": 100, "whole_band_gap_of_the_insulating_spin_eV": 2.25, "list_of_orders": [{"order": "spins opposed in none of the Ce–Ce pairs at 4.18 Å, all at 8.39 Å and none of the Ce–Cr pairs at 4.18 Å", "energy_meV_per_magnetic_atom": 0.0}, {"order": "parallel spins", "energy_meV_per_magnetic_atom": 0}, {"order": "spins opposed in 2/3 of the Ce–Ce pairs at 4.18 Å, 2/3 at 8.39 Å and 1/3 of the Ce–Cr pairs at 4.18 Å", "energy_meV_per_magnetic_atom": 4.2}, {"order": "Ce opposed to Cr (spins opposed in none of the Ce–Ce pairs at 4.18 Å, none at 8.39 Å and all of the Ce–Cr pairs at 4.18 Å)", "energy_meV_per_magnetic_atom": 6.8}]}, "ground_state": {"method": "r²SCAN+rVV10", "program": "dft", "energy_above_hull_meV_per_atom": 72}, "notes_on_the_results": {"notes": ["By their coarse meshes of k-points, the list's energies can be several meV off.", "The magnetic order is undecided, since the lowest states are too close to rank with confidence. One of them has opposed spins and no net moment, and the values are for another.", "This is the lowest state found from ten collinear starts. The list's distances and energies, per Ce or Cr atom, are from rougher runs with fewer k-points, on the structure relaxed from parallel spins. With the full k-points, and relaxed only where that promised a gain, the best other state lies within 0.1 meV per Ce or Cr atom of it. The list leaves out further states, from +6.3 up.", "The ground state's Fermi level lies less than 0.1 eV above a gap of about 0.8 eV, with 2 electrons between them for every 15 atoms, and less than 0.1 eV below a gap of about 0.6 eV, with 1 hole between them for every 15 atoms. It is a half-metal, with its gap in the minority spin."]}}